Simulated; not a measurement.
{"formula": "NbGeSb", "space_group": "P4/nmm", "property": "electric field gradients and quadrupole couplings", "method": {"name": "r²SCAN", "program": "dft", "known_error": "In our tests on 74 crystals, 83 quadrupole couplings of various elements lay typically 10% from the measured ones, and within 25% four times in five, though small ones can be far off."}, "notes": ["The gradients are for atoms at rest. Vzz is the tensor's principal value of largest size. A coupling is the size of eQVzz/h, for the isotope's tabulated quadrupole moment Q (Stone, IAEA, INDC(NDS)-0833, 2021).", "Spin–orbit coupling is left out, which can move the gradients at and beside Sb. In our tests it moved some heavy elements' by next to nothing, and Bi's in Bi₂Se₃ by over half."], "caution": "Some of these results are doubtful; see the notes after them.", "values": {"sites": {"Nb": {"Vzz_1e21_V_per_m2": -7.02, "asymmetry": 0.0, "isotope": "93Nb", "quadrupole_coupling_size_MHz": 54.4, "highest_NQR_line_MHz": 9.06}, "Ge": {"Vzz_1e21_V_per_m2": -13.7, "asymmetry": 0.0, "isotope": "73Ge", "quadrupole_coupling_size_MHz": 65.0, "highest_NQR_line_MHz": 10.8}, "Sb": {"Vzz_1e21_V_per_m2": 3.93, "asymmetry": 0.0, "Vzz_axis": "along c (towards a neighbouring Nb)", "isotope": "121Sb", "quadrupole_coupling_size_MHz": 51.5, "highest_NQR_line_MHz": 15.5}}}, "structure": {"origin_choice": 2, "cell": {"a": 3.731, "c": 8.243}, "sites": [["Nb", "2c", 0.25, 0.25, 0.2455], ["Ge", "2a", 0.75, 0.25, 0], ["Sb", "2c", 0.25, 0.25, 0.6133]], "relaxed_in": "r²SCAN", "starting_structure": "a calculated one from the Materials Project"}, "ground_state": {"method": "r²SCAN", "program": "dft", "energy_above_hull_meV_per_atom": 0, "magnetic_order": "none"}, "notes_on_the_results": {"notes": ["By Löwdin's projections, Sb's p orbital along the axis of Vzz holds 1.10 electrons, and the two across it 1.11 each on average. These counts move charge from anions to cations, so they compare only between sites with like neighbours, and to about 0.03 electron. In our tests an imbalance of under 0.2 electron followed the gradient poorly.", "At Nb and Ge, a coarser mesh of k-points may change the gradient by up to a quarter, or by 0.04 × 10²¹ V/m² where it is small."]}, "run_times": {"this_property": ["r²SCAN single point with electric field gradients (6 atoms, 3,388 k-points): 9 s on 16 vCPUs (AMD EPYC).", "r²SCAN single point with electric field gradients (6 atoms, 1,620 k-points): 20 s on 4 vCPUs (AMD EPYC).", "r²SCAN single point (6 atoms, 768 k-points): 17 s on 4 vCPUs (AMD EPYC).", "Together these used 4.9 vCPU-minutes."]}}